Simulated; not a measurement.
{"formula": "Ba2HgB2S6", "space_group": "C2/m", "property": "relaxed structure and formation energy", "method": {"name": "r²SCAN", "program": "dft", "known_error": "On compounds other than oxides and halides in our tests, it missed measured formation enthalpies by 0.06 eV per atom and volumes by 1.6% on average. Its competing phases and elements may have used any of our builds. Put on one zero, their energies agreed within 0.13 meV per atom in nine of ten, but about one magnetic run in fifty ended in another state."}, "notes": ["A learned potential took the relaxation's first steps, and DFT finished it. No distortion of lower symmetry was looked for, except any that an order of spins or orbitals brings, so the crystal may be unstable against one.", "The values with spin–orbit coupling rest on a further run, with no atom moved. All the others leave it out.", "The hull is built from a list of measured and predicted phases of these elements, in the same method. Most of those were relaxed by a learned potential and then loosely by DFT, which in a few left the potential's cell as it was.", "A label such as S1 counts that element's sites, in the structure's order.", "Our list of phases has no other structure of this formula, so none was compared."], "caution": "Some of these results are doubtful; see the notes after them.", "structure": {"cell": {"a": 11.728, "b": 6.459, "c": 7.663, "beta": 114.81}, "sites": [["Ba", "4i", 0.197, 0, 0.7071], ["Hg", "2a", 0, 0, 0], ["B", "4i", 0.4658, 0, 0.2434], ["S", "4i", 0.2991, 0, 0.1683], ["S", "8j", 0.057, 0.2588, 0.2928]], "relaxed_in": "r²SCAN", "before_relaxation": {"source": "a calculated one from the Alexandria database", "space_group": "C2/m", "cell": {"a": 11.863, "b": 6.479, "c": 7.784, "beta": 114.95}, "sites": [["Ba", "4i", 0.1967, 0, 0.7088], ["Hg", "2a", 0, 0, 0], ["B", "4i", 0.468, 0, 0.2432], ["S", "4i", 0.3025, 0, 0.1668], ["S", "8j", 0.0586, 0.259, 0.2934]]}}, "values": {"formation_energy_eV_per_atom": -1.19, "energy_above_hull_meV_per_atom": 55, "cohesive_energy_eV_per_atom": 4.34, "band_gap_eV": 0.63, "gap_is_direct": false, "least_direct_gap_eV": 0.76, "density_g_per_cm3": 4.34, "volume_Å3_per_atom": 23.95, "magnetic_order": "none", "formation_energy_with_spin_orbit_eV_per_atom": -1.19, "band_gap_with_spin_orbit_eV": 0.61, "least_direct_gap_with_spin_orbit_eV": 0.74, "dimensions_of_bonding": 3, "is_polar": false, "nearest_neighbours_Å": {"B–S": 1.79, "Hg–S": 2.65, "Ba–S": 3.22}, "neighbours": {"Ba": "9 S at 3.22 to 3.42 Å", "Hg": "6 S (4 at 2.65 and 2 at 3.19 Å) [HgS₄ square, angles 78 to 102°]", "B": "3 S (1 at 1.79 and 2 at 1.84 Å)", "S1": "1 B at 1.79 Å, 1 Hg at 3.19 Å and 3 Ba (1 at 3.22 and 2 at 3.36 Å)", "S2": "1 B at 1.84 Å, 1 Hg at 2.65 Å (B–S–Hg 116°) and 3 Ba (1 at 3.28, 1 at 3.35 and 1 at 3.42 Å)"}, "shortest_distances_of_other_pairs_Å": {"Ba–B": 3.81, "Ba–Hg": 3.84}, "lowest_mixture_of_other_formulas": [{"formula": "Ba7B4S13", "space_group": "C2/c", "share_of_atoms": 0.436, "formation_energy_eV_per_atom": -1.745, "structure_is_from": "the Materials Project"}, {"formula": "BaB2S4", "space_group": "Cc", "share_of_atoms": 0.382, "formation_energy_eV_per_atom": -1.154, "structure_is_from": "the Materials Project"}, {"formula": "HgS", "space_group": "P3_221", "share_of_atoms": 0.182, "formation_energy_eV_per_atom": -0.24, "structure_is_from": "the Materials Project"}], "energy_above_that_mixture_meV_per_atom": 55}, "notes_on_the_results": {"notes": ["With a gap as narrow as this crystal's, r²SCAN can put the wrong valley lowest, as it does in Ge.", "Through its 9 S, Ba shares faces with 1 Ba and 1 Hg, edges with 4 Ba, 3 Hg and 3 B, and corners with 6 Ba and 3 B. Through its 6 S, Hg shares faces with 2 Ba, edges with 6 Ba, and corners with 6 B. Through its 3 S, B shares edges with 3 Ba, and corners with 3 Ba and 3 Hg.", "The formation energy is relative to bcc Ba, solid Hg, α-rhombohedral B and orthorhombic S₈.", "No moments survive from a start with parallel spins.", "The band gap is indirect, from the zone-boundary point k = (1, 0, 0) to a point near k = (0.38, 0, −0.25). The least direct gap lies at a point near k = (0.45, 0, 0.07). Here k is in the reciprocal axes of the conventional cell.", "Without spin–orbit coupling, a narrow gap in r²SCAN of a compound of Sb, Te, Hg or Tl can be too wide as well as too narrow."]}, "run_times": {"relaxation_and_ground_state": ["The learned potential PET-MAD, first guess at the structure, which DFT may not use (11 atoms): 11 s on 4 vCPUs (Intel Xeon).", "r²SCAN single point, 3 runs (11 atoms): from 9 s (48 k-points) to 20 s (144 k-points) on 4 vCPUs (Intel Xeon), summing to 42 s.", "r²SCAN single point (11 atoms, 6×6×6 k-mesh): 8 s on 16 vCPUs (Intel Xeon).", "r²SCAN relaxation (11 atoms, 72 k-points, 6 steps): 17 s on 16 vCPUs (Intel Xeon).", "r²SCAN single point with band energies (11 atoms, 100 k-points, bands at 158 k-points): 8 s on 16 vCPUs (Intel Xeon).", "r²SCAN single point with band energies, 2 runs (11 atoms, 100 k-points): 23 s (bands at 20 k-points) and 26 s (bands at 35 k-points) on 4 vCPUs (Intel Xeon).", "r²SCAN+SOC single point with band energies (11 atoms, 48 k-points, bands at 13 k-points): 17 s on 16 vCPUs (Intel Xeon).", "Together these used 20 vCPU-minutes."]}}